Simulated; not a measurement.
{"formula": "SnAs2Te4", "space_group": "R-3m", "property": "orbital make-up of the electronic states", "method": {"name": "r²SCAN+rVV10, with Löwdin's projections of the states", "program": "our DFT code", "known_error": "In our tests on 61 crystals, our DFT code and VASP agreed within 0.05 eV on a centre and 1 point on a share nine times in ten, but another choice of orbitals often changes a share by 10 to 60% of itself, and typically moves a centre by 0.1 eV, or by 0.3 for an early metal's d and 0.7 for a metal's p."}, "notes": ["Our DFT code projects the states on free atoms' orbitals, made orthogonal by Löwdin's method, and our own script averages over energy, so counts and shares are approximate.", "A shell's centre is the mean energy of the middle 80% of its filled states, over all its element's atoms, and its marks are the means around their 10% and 90% points. Its count includes its share of the bonds, so a formally empty shell has one too.", "Energies are from the valence-band top, and states are counted down to −17 eV. A shell may have gaps between its marks, so its centre is a mean and needn't be a level. Weight in a distant band can pull a mark far out, and the centre too.", "The shares of the highest filled and the lowest empty state are means over any states that are degenerate with them. Those within 0.3 eV can differ, since a flatter band nearby can outweigh that state.", "The rest of the states lies in shells that aren't named, such as most elements' outer s, or in no orbital, as between the atoms.", "These states are calculated without spin–orbit coupling, which would split Sn 5p and Te 5p, and could mix or swap the make-up of the band edges.", "The remaining notes are on the crystal's structure and ground state.", "The ground state's two gaps alone don't show whether spin–orbit coupling has inverted the bands.", "With spin–orbit coupling a gap in r²SCAN+rVV10 is usually too narrow, unless the bands are inverted, so it needn't be nearer the real one than the gap without."], "caution": "The crystal's structure or ground state is in some doubt; see the notes after the results.", "values": {"filled_shells": {"Sn 5s": {"electrons_per_atom": 1.8, "centre_eV": -6.4, "lower_mark_eV": -10.1, "upper_mark_eV": -0.9}, "Sn 5p": {"electrons_per_atom": 2.0, "centre_eV": -4.19, "lower_mark_eV": null, "upper_mark_eV": -1.8}, "As 4s": {"electrons_per_atom": 1.9, "centre_eV": -11.02, "lower_mark_eV": -13.8, "upper_mark_eV": -3.6}, "As 4p": {"electrons_per_atom": 3.0, "centre_eV": -4.34, "lower_mark_eV": -9.3, "upper_mark_eV": -2.2}, "Te 5s": {"electrons_per_atom": 1.9, "centre_eV": -11.44, "lower_mark_eV": -13.3, "upper_mark_eV": -7.1}, "Te 5p": {"electrons_per_atom": 4.1, "centre_eV": -3.06, "lower_mark_eV": -6.6, "upper_mark_eV": -0.9}}, "shares_within_0.3_eV_of_the_valence_band_top_percent": {"Te 5p": 66, "Sn 5s": 13, "As 4p": 12, "Te 5s": 3, "As 4s": 3, "Sn 5p": 2, "the rest": 2}, "shares_within_0.3_eV_of_the_conduction_band_bottom_percent": {"As 4p": 44, "Te 5p": 28, "Sn 5p": 16, "Te 5s": 7, "As 4s": 1, "Sn 5s": 1, "the rest": 4}, "shares_of_the_highest_filled_state_percent": {"Te 5p": 73, "Sn 5s": 13, "As 4p": 7, "As 4s": 3, "Te 5s": 2, "Sn 5p": 1, "the rest": 3}, "shares_of_the_lowest_empty_state_percent": {"As 4p": 50, "Sn 5p": 19, "Te 5p": 17, "Te 5s": 11, "the rest": 3}}, "structure": {"cell": {"a": 4.167, "c": 40.628}, "sites": [["Sn", "3a", 0, 0, 0], ["As", "6c", 0, 0, 0.4265], ["Te", "6c", 0, 0, 0.1304], ["Te", "6c", 0, 0, 0.2852]], "relaxed_in": "r²SCAN+rVV10", "starting_structure": "a calculated one from the Alexandria database"}, "ground_state": {"method": "r²SCAN+rVV10", "program": "our DFT code", "energy_above_hull_meV_per_atom": 30, "magnetic_order": "none"}, "notes_on_the_results": {"notes": ["Part of Sn 5p lies far down, among the s bands, which pull its lower mark down to −11.5 eV, so that isn't given as a value.", "The remaining notes are on the crystal's structure and ground state.", "In r²SCAN+rVV10, a gap as narrow as this crystal's is often half the real one, or less."]}, "run_times": {"this_property": ["Our DFT code, r²SCAN+rVV10 single point with density of states (7 atoms, 8×8×8 k-mesh, 16×16×16 k-mesh for the density of states): 30 s on 16 vCPUs (AMD EPYC)."]}}